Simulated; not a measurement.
{"formula": "AgVOF4", "space_group": "P2_1/c", "property": "lattice thermal conductivity", "of": {"temperature_K": 300}, "method": {"name": "the phonons' Boltzmann equation with three-phonon, four-phonon and isotope scattering, and wave-like tunnelling between branches, on forces from r²SCAN", "program": "The DFT code, phono3py 4.13 and FourPhonon 1.3, with our own scripts for the force constants", "known_error": "In our tests near 300 K, some in PBEsol, crystals that were too anharmonic for this method or had imaginary modes came out at 0.3 to 4 times the measured value."}, "notes": ["The crystal is taken as perfectly ordered, and any mixing of its elements on one kind of site, as in a solid solution, would usually lower the conductivity, and greatly if their masses differ widely.", "An element's sites are numbered in the order in which the structure lists them.", "Wavevectors q are in the reciprocal axes of the conventional cell.", "The remaining notes are on the crystal's structure and ground state.", "r²SCAN puts Cu's and Ag's filled d levels too high, so such a compound's gap is typically 1 to 2 eV too narrow, and can close."], "caution": "Some of these results are doubtful; see the notes after them.", "structure": {"cell": {"a": 5.439, "b": 4.912, "c": 13.811, "beta": 98.48}, "sites": [["Ag", "4e", 0.1739, -0.0317, 0.4159], ["V", "4e", 0.3412, -0.0018, 0.1419], ["O", "4e", 0.1693, 0.7036, 0.5712], ["F", "4e", 0.1163, 0.2126, 0.1878], ["F", "4e", 0.3894, 0.2217, 0.5599], ["F", "4e", 0.3507, 0.1094, 0.8717], ["F", "4e", 0.3809, 0.6748, 0.7592]], "relaxed_in": "r²SCAN", "starting_structure": "a calculated one from the Materials Project"}, "values": {"conductivity_W_per_m_K": null}, "ground_state": {"method": "r²SCAN", "program": "dft", "energy_above_hull_meV_per_atom": 0, "magnetic_order": "none"}, "notes_on_the_results": {"notes": ["The conductivity isn't settled, since at 300 K the calculated widths of its phonons are on average 14.2% of their frequencies, and we trust this perturbation theory only up to 8%. Without four-phonon scattering, whose calculated rates are unsure once they are so high, the mean width would be 8.9%. The fitted force constants give no imaginary phonon.", "The solution itself came to 0.59 W/(m K), as a mean over directions. That and the figures below may be far off, and count as no values. In our tests, crystals that were too anharmonic mostly came out at 0.4 to 0.9 times their measured conductivities, but CuI at 4 times. The force constants were fitted to the forces in 70 randomly displaced supercells, with Born charges found by perturbation theory with r²SCAN.", "By direction, the solution came to 0.53 W/(m K) along a, 0.66 along b and 0.57 along c.", "The heat capacity is 2.58 MJ/(m³ K). In displacements as large as classical thermal motion's, the cubic forces are 17% of the harmonic ones. The strongest bonds set that figure, which says little of a loosely held atom. Over all the modes, most of which carry little heat, the phonons' widths are on average 14.2% of their frequencies, and would be 8.9% without four-phonon scattering. Four-phonon collisions make 33% of the scattering of those that carry the heat.", "Half of the heat is carried by phonons below 53 cm⁻¹, and nine tenths below 626, in a spectrum that reaches 1009 and whose widest gap runs from 718 to 977. Half is carried by free paths of over 0.57 nm, in modes that hold 3.5% of the heat capacity. Half is carried by phonons that are faster than 1.2 km/s, and half by those that live longer than 0.53 ps. These medians follow whichever modes still carry the heat, so more scattering can raise them.", "By frequency, in steps of 100 cm⁻¹ from zero, the shares of the heat are 65, 12, 7, 2, 1, 1 and 11%, with 2% above 700. By branch, counted from the lowest at each wavevector, the first 6 carry 15, 16, 7, 4, 3 and 2%, and the other 78 together 52%.", "These are the 8 modes with the largest shares of the heat on this mesh of 189 wavevectors, each with its number of equivalent wavevectors, its frequency, speed and lifetime, and their joint share: branch 1 at q = (1/7, 0, 0), ×2, 13 cm⁻¹, 1.5 km/s, 10 ps, 3.2%; branch 2 at q = (1/7, 1/9, 0), ×4, 18 cm⁻¹, 1.4 km/s, 5.6 ps, 2.7%; branch 3 at q = (0, 1/9, 0), ×2, 24 cm⁻¹, 2.9 km/s, 2.2 ps, 2.2%; branch 2 at q = (0, 1/9, 1/3), ×4, 17 cm⁻¹, 1.7 km/s, 2.9 ps, 1.9%; branch 1 at q = (0, 0, 1/3), ×2, 11 cm⁻¹, 1.2 km/s, 7.0 ps, 1.6%; branch 1 at q = (0, 1/9, 1/3), ×4, 17 cm⁻¹, 1.6 km/s, 2.8 ps, 1.5%; branch 2 at q = (0, 1/9, 0), ×2, 15 cm⁻¹, 1.9 km/s, 3.5 ps, 1.4%; branch 2 at q = (0, 0, 1/3), ×2, 12 cm⁻¹, 1.3 km/s, 5.6 ps, 1.4%. The modes nearest Γ also stand for the longer waves that the mesh misses, so their shares, and those of the lowest frequencies, depend on the mesh. The four-phonon rates are sampled at random, so the lifetime and share of a mode that is scattered mostly that way can be far off.", "It would be 17% higher without four-phonon scattering, the same with one isotope of each element, and the same by relaxation times. Tunnelling between modes gives 72% of it, or 0.42 W/(m K), which is left out of the shares of the heat above. Our own correction for the longest sound waves, which phono3py's mesh samples poorly, gives 3% of the conductivity. In grains of 100 nm, whose walls scatter every phonon, it is 0.58 W/(m K), or 98% as much. That includes 0.42 W/(m K) of tunnelling, which was calculated again with the walls' scattering added to the modes' widths. Of the heat in those grains, tunnelling aside, half is carried below 55 cm⁻¹ and nine tenths below 628, and the lowest three branches carry 37%. With tunnelling, the conductivity within such a grain is 0.52 W/(m K) along a, 0.66 along b and 0.57 along c. Tunnelling isn't calculated again for the mean values without four-phonon scattering and with one isotope of each element, but is held at 0.42 W/(m K).", "By the fitted force constants, the lowest optical mode at Γ is 27 cm⁻¹, moving the atoms mostly along a, with 47% of its kinetic energy on Ag, 27% on F (12% on F2), 14% on V and 11% on O; and the lowest mode of the waves that double the cell, at q = (0, 0, 1/2), is 15 cm⁻¹, with 41% of its kinetic energy on Ag, 33% on F and 20% on V. Under 40 cm⁻¹ the fit can be off by tens of cm⁻¹, and can hide a weak instability. A mode can be low because its atoms are heavy, so these shares needn't show which atom is held most loosely.", "At 300 K its phonons are strongly damped. Heat then also shifts their frequencies, which is left out, and can change the value by a third or more. The widths and the four-phonon share may be too high, and the conductivity too low, since the crystal has stiff bonds, with phonons up to 1009 cm⁻¹, and where such bonds swing, as in a molecular ion, this method can overstate four-phonon scattering.", "A separate calculation of its harmonic spectrum, by frozen waves, found no imaginary mode at its own wavevectors.", "The remaining notes are on the crystal's structure and ground state.", "The crystal's relaxation moved far from the starting structure."]}, "run_times": {"this_property": ["Drawing of randomly displaced supercells: 2 s on 4 vCPUs (AMD EPYC).", "r²SCAN single point, 74 runs: from 17 s (84 atoms, 8 k-points) to 2.7 min (140 atoms, 20 k-points) on 16 vCPUs, summing to 53 min.", "r²SCAN DFPT permittivity and Born charges with their ground state (28 atoms, 50 k-points, further k-points of its own for the field's response): 45 s on 16 vCPUs (AMD EPYC).", "phono3py and FourPhonon, phonon Boltzmann transport with three-phonon scattering and randomly sampled four-phonon processes, after a fit of force constants to given forces (28 atoms, 189 three-phonon q-points): 6.7 min on 16 vCPUs (Intel Xeon).", "Together these used 16 vCPU-hours."]}}